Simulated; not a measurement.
{"formula": "C26H34Cl4NOPPd", "space_group": "P1", "property": "Bader charges", "method": {"name": "r²SCAN+rVV10, with Bader's analysis of the density", "program": "our DFT code", "known_error": "In our tests on over 100 crystals, our DFT code's and VASP's mean charges of an element differed by 0.01 e in the median, and by about 0.3 e at most, in perchlorates, where our DFT code's match a calculation with all the electrons."}, "notes": ["Sites are numbered by element in the order of the structure's list, and are given only where an element's atoms differ by 0.05 e or more.", "A Bader charge is not an oxidation state: in a salt it's usually smaller, and in an alloy it also counts how the atoms share the space.", "Our own script averages the atoms' charges, and gives any maximum of the density on a bond between two like atoms of a non-metal or metalloid to those atoms.", "The remaining notes are on the crystal's structure and ground state.", "In a crystal of molecules, the gap in r²SCAN+rVV10 was typically 35 to 45% narrower than by G₀W₀ in our tests."], "structure": {"cell": {"a": 8.186, "b": 8.725, "c": 9.841, "alpha": 92.59, "beta": 101.18, "gamma": 96.25}, "sites": [["N", "1a", 0.006, -0.0046, 0.0005], ["H", "1a", 0.0033, 0.5212, 0.9801], ["H", "1a", 0.0731, 0.7926, 0.9127], ["H", "1a", 0.116, 0.4185, 0.8774], ["H", "1a", 0.1685, 0.9722, 0.7639], ["H", "1a", 0.1886, 0.4304, 0.1873], ["H", "1a", 0.1967, 0.23, 0.2075], ["H", "1a", 0.2363, 0.7295, 0.4416], ["H", "1a", 0.2878, 0.3221, 0.0777], ["H", "1a", 0.2535, 0.0637, 0.5673], ["H", "1a", 0.3042, 0.0223, 0.3425], ["H", "1a", 0.3348, 0.2547, 0.6325], ["H", "1a", 0.3504, 0.9543, 0.12], ["H", "1a", 0.4387, 0.7808, 0.5564], ["H", "1a", 0.4278, 0.0979, 0.7082], ["H", "1a", 0.4172, 0.4643, 0.8387], ["H", "1a", 0.4034, 0.6705, 0.0176], ["H", "1a", 0.4752, 0.1061, 0.0594], ["H", "1a", 0.5589, 0.934, 0.1061], ["H", "1a", 0.549, 0.8406, 0.8043], ["H", "1a", 0.6313, 0.2853, 0.8851], ["H", "1a", 0.6144, 0.7012, 0.2385], ["H", "1a", 0.6926, 0.2722, 0.6536], ["H", "1a", 0.685, 0.9903, 0.9075], ["H", "1a", 0.6696, 0.6012, 0.7122], ["H", "1a", 0.6838, 0.9664, 0.7271], ["H", "1a", 0.7894, 0.7308, 0.9392], ["H", "1a", 0.7837, 0.7354, 0.6266], ["H", "1a", 0.8347, 0.5296, 0.2806], ["H", "1a", 0.8894, 0.6062, 0.7337], ["H", "1a", 0.8945, 0.3889, 0.842], ["H", "1a", 0.96, 0.4076, 0.4573], ["H", "1a", 0.9669, 0.3245, 0.6182], ["H", "1a", 0.9588, 0.9527, 0.6679], ["H", "1a", 1.0273, 0.224, 0.4799], ["Pd", "1a", 0.9855, 0.9378, 0.1957], ["C", "1a", 0.0135, 0.1302, 0.9519], ["C", "1a", 0.0146, 0.2845, 0.0274], ["C", "1a", 0.0378, 0.9758, 0.7707], ["C", "1a", 0.1836, 0.3182, 0.1324], ["C", "1a", 0.33, 0.6946, 0.5249], ["C", "1a", 0.3688, 0.1397, 0.6096], ["C", "1a", 0.4313, 0.0804, 0.3742], ["C", "1a", 0.4852, 0.1465, 0.5092], ["C", "1a", 0.4762, 0.0159, 0.1333], ["C", "1a", 0.5074, 0.4781, 0.9361], ["C", "1a", 0.5009, 0.5947, 0.0356], ["C", "1a", 0.537, 0.0847, 0.279], ["C", "1a", 0.629, 0.3783, 0.9616], ["C", "1a", 0.618, 0.6113, 0.1598], ["C", "1a", 0.6493, 0.2192, 0.5489], ["C", "1a", 0.6742, 0.9049, 0.8205], ["C", "1a", 0.702, 0.1564, 0.3229], ["C", "1a", 0.7479, 0.3944, 0.0864], ["C", "1a", 0.7608, 0.2242, 0.4587], ["C", "1a", 0.7416, 0.5125, 0.185], ["C", "1a", 0.7869, 0.6776, 0.7234], ["C", "1a", 0.8067, 0.7938, 0.848], ["C", "1a", 0.8702, 0.2804, 0.1078], ["C", "1a", 0.9378, 0.2992, 0.5062], ["C", "1a", 0.9861, 0.8772, 0.8831], ["C", "1a", 1.0054, 0.411, 0.9244], ["P", "1a", 0.8493, 0.1383, 0.2125], ["O", "1a", 0.0225, 0.1334, 0.8187], ["Cl", "1a", 0.1399, 0.7276, 0.1777], ["Cl", "1a", 0.234, 0.6676, 0.6719], ["Cl", "1a", 0.3987, 0.5221, 0.4674], ["Cl", "1a", 0.9516, 0.8709, 0.4125]], "relaxed_in": "r²SCAN+rVV10", "starting_structure": "a measured one from the Crystallography Open Database"}, "values": {"mean_charges_e": {"N": -1.22, "H": 0.04, "Pd": 0.53, "C": 0.01, "P": 1.66, "O": -1.12, "Cl": -0.41}, "charges_of_unlike_sites_e": {"H1": 0.07, "H2": 0.07, "H3": 0.02, "H4": 0.06, "H5": 0.07, "H6": 0.03, "H7": 0.18, "H8": 0.03, "H9": 0.04, "H10": 0.06, "H11": 0.04, "H12": 0.06, "H13": 0.11, "H14": 0.01, "H15": 0.05, "H16": 0.06, "H17": 0.02, "H18": 0.03, "H19": 0.02, "H20": 0.03, "H21": 0.07, "H22": 0.03, "H23": 0.0, "H24": 0.02, "H25": 0.0, "H26": 0.02, "H27": 0.02, "H28": 0.07, "H29": 0.01, "H30": 0.01, "H31": 0.04, "H32": 0.04, "H33": 0.1, "H34": 0.03, "C1": 1.32, "C2": 0.1, "C3": 0.38, "C4": -0.03, "C5": 0.21, "C6": -0.03, "C7": -0.04, "C8": -0.02, "C9": -0.04, "C10": -0.04, "C11": -0.04, "C12": 0.01, "C13": -0.05, "C14": -0.03, "C15": -0.03, "C16": -0.04, "C17": -0.7, "C18": 0.0, "C19": 0.01, "C20": -0.01, "C21": -0.03, "C22": 0.06, "C23": -0.92, "C24": -0.02, "C25": 0.32, "C26": -0.02, "Cl1": -0.59, "Cl2": -0.27, "Cl3": -0.24, "Cl4": -0.54}, "mean_basin_volumes_Å3": {"N": 11.3, "H": 6.6, "Pd": 19.3, "C": 9.9, "P": 13.1, "O": 14.2, "Cl": 31.2}}, "ground_state": {"method": "r²SCAN+rVV10", "program": "our DFT code", "energy_above_hull_meV_per_atom": 159, "magnetic_order": "none"}, "notes_on_the_results": {"notes": ["The basins leave out 3% of the cell, where the density is under 0.001 electrons per bohr³."]}, "run_times": {"this_property": ["Our DFT code, r²SCAN+rVV10 single point with Bader charges (68 atoms, 60 k-points): 37 s on 16 vCPUs (AMD EPYC)."]}}